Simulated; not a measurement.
{"formula": "Y2TaMnSi2", "space_group": "P-4m2", "property": "Bader charges", "method": {"name": "r²SCAN, with Bader's analysis of the density", "program": "our DFT code", "known_error": "In our tests on over 100 crystals, our DFT code's and VASP's mean charges of an element differed by 0.01 e in the median, and by about 0.3 e at most, in perchlorates, where our DFT code's match a calculation with all the electrons."}, "notes": ["A Bader charge is not an oxidation state: in a salt it's usually smaller, and in an alloy it also counts how the atoms share the space.", "Our own script averages the atoms' charges, and gives any maximum of the density on a bond between two like atoms of a non-metal or metalloid to those atoms.", "Electrons between the atoms, as in an electride, count as an atom's unless the density has a maximum there.", "The values leave out spin–orbit coupling.", "The remaining notes are on the crystal's structure and ground state.", "r²SCAN can give a metal moments that are too large, or that the real one lacks, and can choose the wrong order."], "values": {"mean_charges_e": {"Y": 1.5, "Ta": 0.61, "Mn": 0.07, "Si": -1.84}, "mean_basin_volumes_Å3": {"Y": 17.1, "Ta": 17.5, "Mn": 14.4, "Si": 26.5}}, "structure": {"cell": {"a": 3.971, "c": 7.556}, "sites": [["Y", "2g", 0, 0.5, 0.3463], ["Ta", "1a", 0, 0, 0], ["Mn", "1b", 0.5, 0.5, 0], ["Si", "2g", 0, 0.5, 0.7718]], "relaxed_in": "r²SCAN", "starting_structure": "a calculated one from the Open Quantum Materials Database"}, "ground_state": {"method": "r²SCAN", "program": "our DFT code", "energy_above_hull_meV_per_atom": 62, "magnetic_order": "ferromagnetic"}, "run_times": {"this_property": ["Our DFT code, r²SCAN single point with Bader charges (6 atoms, 810 k-points, spin-polarised): 97 s on 4 vCPUs (Intel Xeon)."]}}